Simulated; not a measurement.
{"formula": "MnPd5Sb", "space_group": "P4/mmm", "property": "Mössbauer parameters", "of": {"nucleus": "121Sb"}, "method": {"name": "r²SCAN", "program": "dft", "known_error": "In our tests its isomer shifts missed 16 measured ones by 0.5 mm/s on average, and its quadrupole couplings missed 83 measured ones of various elements, three of them Sb's, by 10% in the median."}, "notes": ["The parameters are for atoms at rest. Velocities are for the γ ray of 37.13 keV. The coupling is eQVzz, for the ground level's tabulated quadrupole moment Q of −543 mb (Stone, IAEA, INDC(NDS)-0833, 2021).", "The hyperfine field rests on the calculated magnetic order, leaves out its orbital and dipolar parts, and isn't given as a value. At Sb in Pd₂MnSb it was 15% too large (Phys. Rev. C 13, OSTI 7362589).", "The isomer shift is against InSb, from the density at the nucleus by a straight line that is fitted to the measured shifts of 16 sites. In our tests that line put InSb itself at +0.47 mm/s, and not at zero. How well it ranks similar crystals hasn't been tested.", "Spin–orbit coupling is left out, which can move the gradients at and beside Sb. In our tests it moved some heavy elements' by next to nothing, and Bi's in Bi₂Se₃ by over half.", "The gradients are those of the magnetic state, whose order, uneven filling of the orbitals or slight distortion can give a site a gradient or an asymmetry that the structure's symmetry forbids.", "The remaining notes are on the crystal's structure and ground state.", "r²SCAN can give a metal moments that are too large, or that the real one lacks, and can choose the wrong order."], "structure": {"cell": {"a": 3.999, "c": 7.294}, "sites": [["Mn", "1a", 0, 0, 0], ["Pd", "1c", 0.5, 0.5, 0], ["Pd", "4i", 0, 0.5, 0.2625], ["Sb", "1d", 0.5, 0.5, 0.5]], "relaxed_in": "r²SCAN", "starting_structure": "a calculated one from the Open Quantum Materials Database"}, "values": {"sites": {"Sb": {"isomer_shift_mm_per_s": 1.62, "quadrupole_coupling_mm_per_s": 1.86, "Vzz_1e21_V_per_m2": -4.24, "asymmetry": 0, "Vzz_axis": "along c", "contact_hyperfine_field_T": null}}}, "ground_state": {"method": "r²SCAN", "program": "dft", "energy_above_hull_meV_per_atom": 8, "magnetic_order": "ferromagnetic"}, "notes_on_the_results": {"notes": ["At Sb the calculation gives a contact hyperfine field of +7.4 T, counted as positive along the crystal's net spin moment.", "By Löwdin's projections, Sb's valence shell holds 1.55 s and 3.29 p electrons, of which the p orbital along the axis of Vzz holds 1.12 electrons, and the two across it 1.08 each on average. These counts move charge from anions to cations, so they compare only between sites with like neighbours, and to about 0.03 electron. In our tests an imbalance of under 0.2 electron followed the gradient poorly. In a few test crystals an s electron was worth about −19 mm/s of shift, and a p electron +1."]}, "run_times": {"this_property": ["r²SCAN single point with electric field gradients, 2 runs (7 atoms, spin-polarised): 27 s (1,452 k-points) and 67 s (3,388 k-points) on 16 vCPUs (AMD EPYC).", "r²SCAN single point (7 atoms, 800 k-points, spin-polarised): 69 s on 4 vCPUs (AMD EPYC).", "Together these used 30 vCPU-minutes."]}}